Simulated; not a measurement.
{"film": "amorphous In–Ga–Zn oxide (In:Ga:Zn = 3:2:1)", "defect": "an added H₂ molecule", "series": "H₂ molecules in amorphous In–Ga–Zn oxide (In:Ga:Zn = 3:2:1), from site to site", "method": "Plane-wave PAW DFT in our DFT code, at the one k-point (¼, ¼, ¼) and at the film's own fixed lattice. r²SCAN found the structures, with the middle of a smooth cutoff at 330 eV in the searches and then at 540 eV. HSE06, DD-PBE0 and HISS are single points at those structures, at 510 eV. DD-PBE0 has 1/ε∞ = 0.267 of exact exchange, by the film's calculated ε∞, and HISS is a double range-separated hybrid. An even number of electrons was relaxed without spin, and then tested for a lower magnetic state in r²SCAN, but in the hybrids only at saddles with a narrow gap. \"HSE06, relaxed\" is no single point, but has each structure converged again in HSE06. At each charge DFT relaxed starting structures about the site, and for a full shell that stayed there a learned potential proposed more. The lowest form at the site was taken, which needn't be the lowest in the cell. Where hops were searched, it then settled, step by step, into any lower minimum that it reaches with its electrons kept, either over less than 0.2 eV or, if that minimum is no hop away, by a way no higher than its lowest hop. Values are for the settled form unless they say otherwise. Only intact H₂ was searched, and a split pair may lie lower. Its turning is treated as a harmonic vibration, which is crude in a wide void. A formation energy has the Fermi level at the conduction edge, counts O from ½O₂ and H from ½H₂ at rest, and has Kumagai and Oba's correction for a charge's images. A level (q/q′) is the Fermi level at which those charges tie. Levels are counted from the same method's conduction edge in the perfect cell, with its atoms at rest, so a negative one is in the gap and a positive one in the band. That edge is at Γ, from a 2×2×2 mesh. Electrons that spread over more than a quarter of the atoms are the band's, and give no value. Atoms' shares and charges, lengths and harmonic wavenumbers are r²SCAN's. A free energy adds the ideal gas and three modes for each atom that comes or goes, and no other change in the film's vibrations or edges. To see whether the glass itself had relaxed, each full shell's form was undone, with any missing O put back in the best of up to 25 holes. A form one hop away wasn't, and may include such a gain. It's the end of one of the lowest few hops, and others may end lower. In, Ga and Zn count as bonded to O within 2.65, 2.35 and 2.5 Å, and to H within 2.45, 2.2 and 2.25. A bond to O is broken or made if it passes that by 0.15 Å on both sides. Coordinates are in Å from the O, the vacant site, the H or the middle of two H.", "film's_making": "The film is modelled by 8 cubic, periodic and stoichiometric cells of 174 atoms, with no surface and no hydrogen of their own. A learned potential cooled each from a melt, at 10 K/ps from 1,900 to 700 K, at no pressure. r²SCAN relaxed the cells to zero pressure, though a cube keeps a shear stress of about 1 GPa, and aged them: it put a vacancy (neutral, and +2) or a proton at each O, or a hydride beside each metal atom, relaxed, undid that and relaxed again, and kept any form that was over 0.04 eV lower with no O–O or metal–metal bond. A wider search can still find lower ones. A sputtered or ALD film isn't made so, and its structure may differ.", "known_errors": "At 34 sites r²SCAN's search was repeated with twice the effort and another seed. Of their 60 forms, 49 kept their energy within 0.05 eV. Seven came out lower, by up to 0.4 eV (about 30% of r²SCAN's gap), and four higher, by up to 0.75. Forms in five compositions were relaxed again in cells eight times as large, in r²SCAN at the lower cutoff and with no new search. Some bare vacancies then gave their electrons to the band, and fell by 0.4 to 1.5 eV (30% of r²SCAN's gap or more), so the small cell can hold forms that a film wouldn't. They were all three neutral ones whose filled level lay within 0.3 eV of the conduction edge, three of 13 from there to 0.7, and seven of nine at +1 within 0.6, but none of 13 deeper forms. With electrons kept at the defect, 39 levels moved by 0.05 eV (root mean square; 4% of that gap), and 81 formation energies by 0.06, but 20 others, in which more than five atoms move over 0.5 Å, by 0.18 (15%). At the same structures, 16 r²SCAN levels differed in VASP by 0.04 eV, and 40 formation energies by 0.07 (root mean squares; 3 and 5% of the gap). From each method's conduction edge, 29 levels lay on average 0.57 eV higher in r²SCAN than in the RPA with G₀W₀'s edge, and 0.40 higher in HSE06 (19 and 14% of G₀W₀'s gap). DD-PBE0's and HISS's differed from the RPA's by 2 and 5% of it (root mean squares), though their gaps are 17% wider.", "lab_check": "We found no measured energy of H₂ in such a film, so that is unchecked. In crystalline ZnO, r²SCAN's harmonic H–H stretch was 1.4% under the one that measured lines imply.", "cell": {"atoms": "In36 Ga24 Zn12 O102", "side_Å": 13.09, "film's_density_g/cm³": 6.15}, "site": "cell 6, site 107, an O that was chosen beside its cell's widest void", "cell's_gap_eV": {"r²SCAN": 1.32, "HSE06": 2.42, "DD-PBE0": 3.28, "HISS": 3.38, "HSE06, relaxed": 2.48}, "charges": [{"charge": "0", "starting_structures": "33, of which 6 went to another place or bonding", "hydrogen_is": "H₂", "hydrogen": [{"nearest_O_Å": 2.512, "other_H_Å": 0.746, "Bader_charge_e": -0.02}, {"nearest_O_Å": 2.3, "other_H_Å": 0.746, "Bader_charge_e": 0.0}], "from_the_chosen_site_Å": 2.59, "film's_change": {"furthest_move": "O by 0.21 Å"}, "atoms_within_3.5_Å_xyz": "H 0.36 -0.01 -0.10; H -0.36 0.01 0.10; O -1.77 -0.97 1.63; O 0.23 2.50 -0.70; Ga -0.41 -2.29 1.27; O -0.43 -2.55 -0.59; O 2.64 0.75 0.64; In 0.59 1.41 -2.46; O 2.03 0.03 -2.09; O 0.69 -1.42 2.53; In 1.38 2.49 1.02; Ga -1.56 -1.83 -1.87; O -1.90 2.00 1.39; In -1.04 0.51 2.89; O -0.87 -0.46 -2.96; Ga -1.54 2.81 -0.20; O 0.89 1.46 2.83; O -2.98 -0.95 -1.10; In 2.38 -0.22 2.46; In 3.22 -1.00 -0.73", "H's_wavenumbers_cm⁻¹": [4311, 613, 546, 458, 328, 258], "formation_energy_eV": {"r²SCAN": 0.23, "HSE06": 0.36, "DD-PBE0": 0.35, "HISS": 0.31, "HSE06, relaxed": 0.36}, "to_add_for_a_free_energy_eV": {"for its H, against 0.05 bar of H₂": {"100 °C": 0.6, "250 °C": 0.81, "400 °C": 1.02}}}], "note_on_the_runs": "A run of rough relaxations has up to four, with the time of all and the steps of the longest.", "run_times": ["rough r²SCAN relaxations of a search, in our DFT code, 11 runs (174 to 176 atoms): 44 to 609 s each on 8 vCPUs (AMD EPYC).", "relaxations with a learned potential, and not DFT (176 atoms): 9 s on one shared H100.", "r²SCAN relaxation and single point, in our DFT code, 2 runs (174 to 176 atoms): 265 to 286 s each on 8 vCPUs (AMD EPYC, Intel Xeon).", "single points in HSE06, DD-PBE0, HISS, with the search for lower states, in our DFT code (176 atoms): 4,093 s on 16 vCPUs (Intel Xeon).", "HSE06 relaxation and single point, in our DFT code (176 atoms): 464 s on 16 vCPUs (AMD EPYC).", "r²SCAN force constants by finite differences, in our DFT code (176 atoms): 757 s on 8 vCPUs (Intel Xeon).", "the molecule H₂ in each method, in our DFT code (2 atoms): 179 s on 8 vCPUs (AMD EPYC).", "single points in HSE06, DD-PBE0, HISS, with the search for lower states, in our DFT code (174 atoms): 38 s on one H200.", "HSE06 relaxation and single point, in our DFT code (174 atoms): 22 s on one H200.", "single points in r²SCAN, HSE06, DD-PBE0, HISS, with the search for lower states, in our DFT code (174 atoms): 124 s on one H200.", "single points in HSE06, with the search for lower states, in our DFT code (174 atoms): 36 s on one H200."]}